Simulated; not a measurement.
{"material": "amorphous SiO₂/largely crystalline HfO₂ with an oxide layer of 75% Ca and 25% Sc", "family": "dipole layers between amorphous silica and largely crystalline hafnia", "design": {"dopant": "Ca", "codopant": "Sc", "share": 25}, "added_cations_1e14_per_cm2": {"Ca": 5.44, "Sc": 1.81}, "method": "Learned potentials made this structure. NEP89 quenched the two films, and PET-MAD relaxed them, and then, with every mass set to 25 u, melted the middle of the stack at 5000 K, held it at 3200 K for 4.5 ps, cooled it to 1400 K in 9 ps and then to 100 K, and relaxed it. r²SCAN at 500 eV (PAW, Γ point, dipole correction) then relaxed it for up to 12 steps, towards 0.12 eV/Å. Atoms tagged 0 stayed where the potentials put them, and those tagged 2 moved as one body. The undoped stacks' and crystalline oxides' values were calculated beforehand in the DFT code, with the same PAW files. A threshold shift is the vacuum step of a blank, which is the same stack with a layer of HfO₂, less this stack's.", "check_against_measurements": "This method missed its check: for six elements, differences between mean shifts were 0.32 V off, where 0.25 was allowed and predicting no change gives 0.44. That supports a large change's direction, and not its size. The other quantities are unchecked. No measured shift was compared for Ca. Measured with Sc alone, in other stacks: −0.05 V for a whole film of its oxide, with fixed charge taken out (Adachi et al., ECS Transactions 11(4), 157, 2007).", "limits": "There is no silicon channel, gate metal or fixed charge, and the layer was put at the interface by hand. The potentials have no explicit long-range electrostatics. PET-MAD's energies favour large dipoles more than r²SCAN's do, so it probably exaggerates differences between layers. The slab's free faces can set its gap. The melt's height is fixed by an assumed volume for each oxide, which the added thickness mostly repeats.", "note": "This is one small glass. Its step scatters from glass to glass by 0.6 to 1.2 V, depending on the layer, so only the mean of many is a prediction. A state's shares are as the DFT code divides it among the atoms, and another division would give other shares.", "zero_of_the_shifts": "The blank only adds HfO₂ to HfO₂, which should shift nothing, yet its vacuum step lies 0.26 ± 0.05 V from that of the stack with no layer, for an unknown cause. So the zero of these shifts is unsure by about that much, and those from the blank were mostly more negative than the measured ones.", "threshold_shift_of_all_cells_V": {"mean": -0.64, "standard_error": 0.078, "cells": 128, "mean_from_the_stack_with_no_layer": -0.376}, "r2SCAN": {"vacuum_step_hafnia_less_silica_eV": 0.043, "slab_gap_eV": 4.036, "highest_filled_state_shares": {"O": 0.95, "Si": 0.0, "Hf": 0.04, "Ca": 0.0, "Sc": 0.0}, "lowest_empty_state_shares": {"O": 0.43, "Si": 0.03, "Hf": 0.49, "Ca": 0.03, "Sc": 0.02}, "threshold_shift_V": -1.319, "largest_force_left_eV_per_angstrom": 0.088, "dopants": {"Ca": {"effective_coordination_number": 4.55, "oxygen_bond_angstrom": 2.357, "share_of_its_oxygens_on_Si": 0.55, "share_of_its_oxygens_on_Hf": 0.5}, "Sc": {"effective_coordination_number": 5.39, "oxygen_bond_angstrom": 2.1, "share_of_its_oxygens_on_Si": 0.36, "share_of_its_oxygens_on_Hf": 0.73}}, "Si_O_Si_bridges": 42, "oxygens_on_one_Si": 12, "O_O_bonds": 0}, "structure_from_the_learned_potentials": {"cell_angstrom": [10.5, 10.5, 29.0], "elements": "O O O O O O Si O Si Si Si O O O O O Si Si Si O O O O O O Si Si Si O O O Si O O O O Si O O O O Si O O O O Si Si O O Si Si O O Si O O O O O Si Si Si Si O O O Si O O O Si O O Hf O O Hf Hf Hf O O O Hf O O O O Hf O O O Hf O O Hf O O O O Hf O Hf O O Hf O O O O O O Hf Hf Hf O Hf Hf O O O Hf Hf O Hf O O O Hf O Hf O O O O O O O O Hf Hf O O Hf Ca Ca Ca Sc O O O Sc Ca O O O O O Ca Ca O", "tags": "01000110010010111010110110011101111010000110111101110000110000011010101022221112112112212212212122211122122221112211111112221112121121212122221111111111111111111", "positions_angstrom": [[2.609, 7.785, 8.437], [6.392, 4.091, 14.011], [5.663, 5.964, 8.654], [4.306, 8.141, 6.489], [8.296, 1.01, 6.325], [4.066, 0.246, 14.815], [8.994, 3.979, 11.708], [8.242, 5.737, 7.649], [5.286, 4.387, 8.588], [0.68, 5.206, 13.676], [10.488, 8.053, 6.603], [6.395, 3.799, 7.578], [3.451, 3.021, 11.752], [2.153, 3.563, 5.869], [5.376, 3.77, 10.072], [1.343, 9.829, 9.484], [2.749, 4.531, 11.732], [8.825, 5.439, 6.162], [1.265, 8.236, 9.231], [3.838, 4.085, 7.926], [4.535, 1.302, 10.033], [3.782, 5.746, 11.76], [0.274, 1.742, 6.158], [8.229, 2.766, 12.459], [4.476, 8.677, 13.063], [6.728, 1.001, 6.656], [0.624, 3.317, 6.403], [10.244, 0.034, 12.604], [7.754, 7.122, 9.844], [9.978, 0.446, 11.022], [6.477, 1.127, 8.283], [5.666, 0.277, 9.44], [1.998, 4.323, 13.221], [6.285, 9.95, 10.645], [5.776, 2.126, 12.2], [6.797, 8.0, 7.673], [0.716, 3.477, 9.584], [1.538, 8.068, 6.085], [9.853, 0.628, 8.353], [2.889, 5.972, 6.413], [6.051, 10.086, 6.232], [0.399, 7.701, 12.063], [1.21, 1.938, 9.736], [4.785, 4.361, 5.509], [0.497, 1.145, 13.494], [1.729, 4.454, 10.43], [4.806, 2.559, 10.986], [0.319, 0.582, 9.659], [9.567, 6.902, 5.865], [9.753, 3.61, 10.316], [4.431, 9.175, 14.596], [7.912, 6.757, 11.41], [9.976, 4.324, 5.833], [4.895, 9.647, 8.553], [7.15, 6.618, 8.466], [6.222, 2.207, 5.672], [1.025, 6.697, 13.149], [1.172, 7.461, 10.636], [7.487, 4.775, 5.4], [0.604, 3.731, 7.957], [3.409, 4.463, 6.392], [5.507, 8.925, 7.235], [6.265, 3.812, 5.958], [6.827, 2.699, 13.329], [9.316, 7.391, 11.901], [0.049, 7.833, 8.254], [10.005, 4.585, 12.779], [2.859, 7.511, 6.853], [7.897, 5.132, 11.431], [9.984, 9.557, 6.254], [6.958, 1.541, 14.439], [9.77, 0.587, 6.746], [8.894, 3.702, 21.586], [1.901, 8.953, 21.593], [7.145, 10.367, 22.072], [3.645, 1.307, 23.6], [7.158, 4.84, 19.903], [3.544, 3.763, 16.78], [1.889, 4.46, 19.389], [5.396, 2.454, 23.174], [0.047, 5.134, 20.02], [3.544, 7.811, 18.832], [3.65, 8.998, 23.552], [1.396, 1.584, 17.675], [0.706, 9.204, 12.513], [1.898, 6.231, 21.784], [7.147, 6.558, 23.596], [7.682, 0.046, 16.681], [7.146, 5.117, 22.07], [1.897, 3.703, 21.589], [8.285, 4.077, 16.927], [5.399, 3.7, 21.588], [3.646, 10.366, 22.075], [2.042, 10.263, 17.832], [8.896, 8.951, 21.59], [7.422, 8.526, 16.559], [0.148, 6.558, 23.598], [5.395, 0.98, 21.786], [7.147, 1.308, 23.596], [0.366, 3.181, 18.584], [9.123, 5.943, 16.232], [2.2, 2.474, 16.022], [8.895, 2.455, 23.171], [3.648, 3.749, 23.546], [9.011, 6.095, 18.23], [1.899, 7.702, 23.176], [1.897, 0.981, 21.785], [0.146, 1.309, 23.598], [3.648, 6.556, 23.596], [5.266, 2.727, 16.585], [9.152, 7.887, 15.902], [3.737, 5.2, 20.024], [0.146, 10.368, 22.074], [3.647, 5.117, 22.07], [9.037, 7.476, 19.719], [10.066, 1.021, 17.182], [5.629, 6.023, 19.513], [3.956, 6.83, 17.031], [5.224, 5.165, 17.752], [5.311, 0.154, 17.933], [5.754, 7.777, 17.668], [5.397, 7.703, 23.172], [1.897, 2.454, 23.174], [0.146, 8.999, 23.549], [5.408, 9.224, 19.309], [3.71, 10.155, 20.038], [8.064, 2.214, 19.04], [8.896, 0.978, 21.784], [1.945, 9.108, 19.408], [5.395, 8.952, 21.587], [8.861, 0.363, 18.696], [6.993, 10.439, 19.953], [5.397, 6.229, 21.781], [2.949, 2.864, 18.581], [7.144, 9.0, 23.546], [0.073, 0.013, 19.815], [7.147, 3.751, 23.548], [8.483, 8.841, 18.381], [0.144, 3.75, 23.545], [0.146, 5.118, 22.071], [8.897, 7.703, 23.175], [8.897, 6.23, 21.784], [0.438, 7.814, 19.49], [8.974, 3.996, 18.973], [5.2, 6.123, 13.628], [6.802, 9.788, 12.805], [5.775, 1.969, 19.518], [6.441, 4.422, 16.118], [6.646, 7.336, 12.2], [6.834, 7.54, 19.948], [0.21, 5.201, 15.198], [5.775, 0.771, 16.102], [2.536, 1.788, 13.869], [4.203, 5.265, 15.531], [2.469, 5.386, 17.635], [8.87, 10.173, 13.329], [3.672, 8.086, 15.539], [6.046, 9.19, 15.102], [4.735, 7.948, 10.959], [9.126, 1.041, 15.14], [7.181, 6.271, 15.705]]}, "structure_after_r2SCAN": {"cell_angstrom": [10.5, 10.5, 29.0], "elements": "O O O O O O Si O Si Si Si O O O O O Si Si Si O O O O O O Si Si Si O O O Si O O O O Si O O O O Si O O O O Si Si O O Si Si O O Si O O O O O Si Si Si Si O O O Si O O O Si O O Hf O O Hf Hf Hf O O O Hf O O O O Hf O O O Hf O O Hf O O O O Hf O Hf O O Hf O O O O O O Hf Hf Hf O Hf Hf O O O Hf Hf O Hf O O O Hf O Hf O O O O O O O O Hf Hf O O Hf Ca Ca Ca Sc O O O Sc Ca O O O O O Ca Ca O", "tags": "01000110010010111010110110011101111010000110111101110000110000011010101022221112112112212212212122211122122221112211111112221112121121212122221111111111111111111", "positions_angstrom": [[2.609, 7.785, 8.437], [6.37, 4.148, 13.841], [5.663, 5.964, 8.654], [4.306, 8.141, 6.489], [8.296, 1.01, 6.325], [4.076, 0.302, 14.651], [9.033, 4.026, 11.649], [8.242, 5.737, 7.649], [5.286, 4.387, 8.588], [0.74, 5.245, 13.604], [10.488, 8.053, 6.603], [6.395, 3.799, 7.578], [3.479, 3.038, 11.701], [2.153, 3.563, 5.869], [5.405, 3.758, 10.051], [1.363, 9.841, 9.443], [2.797, 4.559, 11.659], [8.825, 5.439, 6.162], [1.268, 8.248, 9.225], [3.838, 4.085, 7.926], [4.519, 1.283, 10.004], [3.828, 5.771, 11.635], [0.274, 1.742, 6.158], [8.27, 2.821, 12.402], [4.497, 8.769, 12.882], [6.728, 1.001, 6.656], [0.624, 3.317, 6.403], [10.257, 0.072, 12.563], [7.778, 7.161, 9.814], [9.968, 0.427, 10.976], [6.477, 1.127, 8.283], [5.674, 0.278, 9.428], [2.053, 4.376, 13.142], [6.346, 9.952, 10.588], [5.83, 2.103, 12.102], [6.797, 8.0, 7.673], [0.737, 3.475, 9.57], [1.538, 8.068, 6.085], [9.853, 0.628, 8.353], [2.889, 5.972, 6.413], [6.051, 10.086, 6.232], [0.427, 7.756, 12.06], [1.229, 1.936, 9.725], [4.785, 4.361, 5.509], [0.491, 1.244, 13.378], [1.763, 4.461, 10.374], [4.817, 2.545, 10.943], [0.334, 0.585, 9.641], [9.567, 6.902, 5.865], [9.767, 3.613, 10.262], [4.448, 9.236, 14.422], [7.952, 6.803, 11.382], [9.976, 4.324, 5.833], [4.895, 9.647, 8.553], [7.15, 6.618, 8.466], [6.222, 2.207, 5.672], [1.071, 6.756, 13.131], [1.177, 7.486, 10.629], [7.487, 4.775, 5.4], [0.604, 3.731, 7.957], [3.409, 4.463, 6.392], [5.507, 8.925, 7.235], [6.265, 3.812, 5.958], [6.843, 2.75, 13.22], [9.348, 7.444, 11.881], [0.049, 7.833, 8.254], [10.079, 4.648, 12.671], [2.859, 7.511, 6.853], [7.942, 5.18, 11.372], [9.984, 9.557, 6.254], [6.978, 1.615, 14.339], [9.77, 0.587, 6.746], [8.94, 3.803, 21.36], [1.947, 9.054, 21.367], [7.191, 10.467, 21.845], [3.691, 1.408, 23.374], [7.217, 4.935, 19.682], [3.563, 3.822, 16.615], [1.918, 4.536, 19.204], [5.442, 2.555, 22.948], [0.077, 5.245, 19.794], [3.572, 7.903, 18.624], [3.696, 9.099, 23.325], [1.423, 1.641, 17.527], [0.747, 9.259, 12.493], [1.944, 6.332, 21.557], [7.193, 6.658, 23.37], [7.703, 0.122, 16.512], [7.192, 5.217, 21.844], [1.943, 3.804, 21.363], [8.307, 4.125, 16.718], [5.445, 3.801, 21.361], [3.692, 10.467, 21.849], [2.07, 10.313, 17.59], [8.942, 9.052, 21.364], [7.476, 8.598, 16.379], [0.194, 6.658, 23.372], [5.441, 1.08, 21.56], [7.193, 1.409, 23.37], [0.395, 3.252, 18.421], [9.129, 5.994, 16.039], [2.226, 2.529, 15.865], [8.941, 2.555, 22.945], [3.694, 3.85, 23.319], [9.04, 6.165, 18.017], [1.945, 7.803, 22.95], [1.943, 1.082, 21.559], [0.192, 1.41, 23.372], [3.694, 6.656, 23.37], [5.284, 2.788, 16.425], [9.179, 7.923, 15.683], [3.776, 5.297, 19.804], [0.192, 10.469, 21.848], [3.693, 5.217, 21.844], [9.076, 7.537, 19.518], [10.098, 1.108, 17.002], [5.672, 6.087, 19.314], [3.979, 6.894, 16.849], [5.261, 5.236, 17.559], [5.319, 0.238, 17.747], [5.783, 7.859, 17.442], [5.443, 7.804, 22.946], [1.943, 2.555, 22.948], [0.192, 9.1, 23.323], [5.435, 9.294, 19.103], [3.744, 10.252, 19.817], [8.09, 2.295, 18.82], [8.942, 1.079, 21.557], [1.989, 9.188, 19.186], [5.441, 9.052, 21.361], [8.884, 0.441, 18.496], [7.029, 10.522, 19.722], [5.443, 6.329, 21.555], [2.978, 2.932, 18.407], [7.19, 9.1, 23.32], [0.136, 0.137, 19.589], [7.193, 3.851, 23.322], [8.539, 8.908, 18.171], [0.19, 3.851, 23.319], [0.192, 5.219, 21.845], [8.943, 7.804, 22.948], [8.943, 6.331, 21.558], [0.46, 7.924, 19.293], [9.015, 4.061, 18.786], [5.23, 6.202, 13.543], [6.841, 9.842, 12.736], [5.778, 2.034, 19.287], [6.454, 4.477, 15.961], [6.683, 7.383, 12.151], [6.858, 7.627, 19.728], [0.257, 5.187, 15.114], [5.78, 0.83, 15.942], [2.552, 1.796, 13.759], [4.219, 5.311, 15.359], [2.496, 5.455, 17.448], [8.894, 10.213, 13.297], [3.7, 8.115, 15.322], [6.058, 9.262, 14.927], [4.794, 7.962, 10.861], [9.14, 1.202, 15.019], [7.18, 6.322, 15.507]]}, "run_times": ["melt and quench of 2 cells with the learned potential PET-MAD, 64 runs (161 atoms): 2,062 to 7,058 s each on 4 vCPUs (AMD EPYC, Intel Xeon).", "r²SCAN relaxation, 128 runs (161 atoms): 92 to 856 s each on 16 vCPUs (AMD EPYC, Intel Xeon).", "HSE06 single point, 4 runs (161 atoms): 427 to 442 s each on 16 vCPUs (AMD EPYC)."]}